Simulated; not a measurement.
{"property": "adsorption energy", "adsorbate": "Si2H6", "adsorbate_name": "disilane", "adsorbate_formula": "H6Si2", "surface": "bare monoclinic ZrO₂(-111)", "series": ["Adsorption of Si2H6 on bare oxides, changing the oxide", "Adsorption of Si2H6 on monoclinic ZrO₂(-111), changing how the surface is ended"], "definition": "The energy of the slab with one adsorbate, less those of the relaxed clean slab and the free adsorbate, so that a negative one means binding. It has no zero-point, thermal or spin–orbit term.", "method": "Plane-wave PAW DFT, with a dipole correction and Gaussian smearing of 0.01 eV, extrapolated to none. r²SCAN+rVV10 relaxed the slabs at a cutoff of 570 eV with the Γ point. rev-vdW-DF2, RPBE-D3, HSE06-D3 and ωB97M-V are self-consistent single points on those structures, at 510 eV (570 for ωB97M-V). D3 is the dftd3 library's, with zero damping for RPBE and Becke–Johnson damping for HSE06. The free adsorbate is in a box, at Γ. The DFT code's cutoffs are the middle of a smooth edge, and its single points have its search for lower electronic states. The slab's runs have no spin, and that with the adsorbate was tested for a magnetic state.", "slab": "The slab was cut from the bulk crystal, with 3 trilayers, of which the lowest is held. Its back is bare and relaxed. Its cell has 72 O and 36 Zr, and one adsorbate on one side, which is 0.75 per nm².", "search": "The learned potential PET-MAD with D3 proposed poses from 80 starts and 48 further moves, and a second search proposed other sites for a product. DFT took a few steps in 12 trials, and went on to relax 4. The search was for the whole molecule, and didn't look for its reactions, whose products may lie much lower. Starts were put in contact, so a barrier may lie between the gas and a structure here.", "known_errors": "Against 25 measured energies of small molecules on bare MgO, TiO₂ and ZnO, r²SCAN+rVV10 passed our check. It missed them by 0.12 eV on average (20% of their mean), always binding too strongly, and changes between like cases by 0.08 eV (23%). The other methods' errors in the energies were 9% in rev-vdW-DF2, 17% in RPBE-D3, 24% in HSE06-D3 and 19% in ωB97M-V. None of those adsorbates had Si, so this case counts as unchecked. In 76 adsorptions of molecules on silicon and, less often, its oxide and nitride, mostly weak ones, the mean differences from our values corrected to CCSD(T) were 8% (0.05 eV) for r²SCAN+rVV10, 10% for rev-vdW-DF2, 12% for ωB97M-V, 15% for RPBE-D3 and 17% for HSE06-D3. In 70 random cases, two searches that were at least as thorough as this one differed by over 0.05 eV in five (by up to 1.2 eV, or about 50%), and in a sixth only one of them found a minimum with the molecule whole. So a lower structure is missed in a few per cent or more. In 25 cases, 1.3 to 2 times the area moved the energy by 0.02 eV on average (1%), and 0.19 at most. In 27 cases on nine crystalline faces, a slab half as thick again moved it by 0.01 eV on average (1%) and 0.08 at most, but on rutile TiO₂(110) the thickness moved it by up to 0.3 eV (12%).", "adsorption_energy_eV": {"r²SCAN+rVV10": -1.01, "rev-vdW-DF2": -0.74, "RPBE-D3": -0.56, "HSE06-D3": -1.28, "ωB97M-V": -1.05}, "agreement": "The 5 functionals agree on the sign. They span 0.72 eV, or 71% of r²SCAN+rVV10's value.", "lower_product_from_another_start": {"about": "So in r²SCAN+rVV10 the whole adsorbate is at best metastable. The barrier to this wasn't calculated and may be high, and other products may lie lower.", "binding": "It is split into SiH3 (bonded to the surface's O) and SiH3 (bonded to the surface's Zr). Within the adsorbate 1 Si–Si bond opened.", "energy_from_the_same_zero_eV": {"r²SCAN+rVV10": -1.37, "rev-vdW-DF2": -1.13, "RPBE-D3": -0.97, "HSE06-D3": -1.65, "ωB97M-V": -1.58}}, "log10_of_the_desorption_rate_per_s": {"about": "Only an estimate, which takes the binding energy for the barrier. Its prefactor of 1e15 per second is assumed, and could be off by two or three powers of ten. Each 0.1 eV of error in the energy is about another, and r²SCAN+rVV10 mostly binds too strongly, so the true rate is probably higher, and may lie outside the range. A reaction may come first.", "150 °C": {"r²SCAN+rVV10": 3, "range_over_the_functionals": [0, 8]}, "300 °C": {"r²SCAN+rVV10": 6, "range_over_the_functionals": [4, 10]}}, "in_r²SCAN+rVV10": {"geometry": {"about": "A bond here is a distance within 0.4 Å of the sum of two covalent radii, or 0.3 Å with H.", "binding": "1 of its Si is bonded to 1 O of the surface; 3 of its H are each bonded to 1 Zr of the surface.", "bonds_to_the_surface": {"adsorbate Si (which had bonds to 3 H and 1 Si) to surface O (which had bonds to 2 Zr)": {"ang": [1.72], "bond_index_ICOBI": [0.58]}, "adsorbate H (which had bonds to 1 Si) to surface Zr (which had bonds to 6 O)": {"ang": [2.09, 2.2, 2.25], "bond_index_ICOBI": [0.27, 0.19, 0.12]}}, "height_of_its_lowest_Si_over_the_outermost_O_ang": 1.16, "its_most_changed_bonds_free_and_adsorbed_ang": {"Si–H": [[1.485, 1.639], [1.485, 1.578], [1.485, 1.519], [1.485, 1.493]], "Si–Si": [[2.335, 2.401]]}, "largest_move_in_the_slab_but_for_H_ang": {"O": 0.25}, "shortest_distance_to_its_periodic_images_ang": 8.18}, "parts_of_the_energy_eV": {"straining_the_slab": 0.94, "straining_the_adsorbate": 1.59, "joining_the_two_in_those_shapes": -3.54}, "rVV10's_term_within_the_whole_eV": -0.39, "bader_charges_e": {"warning": "Some basins in these runs were ill defined or lay off the nuclei, so these charges are less sure than usual.", "net_on_the_adsorbate's_atoms": 0.18, "at_its_closest_bonds_before_and_after": {"adsorbate Si (which had bonds to 3 H and 1 Si)": [2.05, 2.65], "surface O (which had bonds to 2 Zr)": [-1.21, -1.49], "adsorbate H (which had bonds to 1 Si)": [-0.68, -0.67], "surface Zr (which had bonds to 6 O)": [2.65, 2.63]}}, "dipole_of_the_free_adsorbate_debye": 0.0, "shift_of_the_vacuum_level_on_adsorption_eV": 0.28, "other_relaxed_structures": [{"binding": "Its H is near enough to the surface's Zr for a long or partial bond.", "closest_bonds": ["adsorbate H (which had bonds to 1 Si) to surface Zr (which had bonds to 6 O), 2.44 Å"], "energy_from_the_same_zero_eV": -0.67}], "structure": {"about": "In Å, from the slab's nearest atom, with z along the outward normal.", "cell_ang": [[11.97, 0.0, 0.0], [-4.981, 11.115, 0.0], [0.0, 0.0, 30.0]], "adsorbate": ["Si -0.45 3.46 2.00", "H 0.70 4.40 2.19", "H -1.37 4.27 1.09", "H -1.25 3.43 3.26", "Si 0.06 1.28 1.14", "H 1.40 1.83 0.53", "H -1.58 1.12 1.10", "H 0.46 0.59 2.40"], "nearest_atoms_of_the_slab": ["O 0.00 0.00 0.00", "Zr -1.86 0.73 -0.94", "Zr 1.50 2.91 -1.38", "Zr -1.70 4.18 -1.13", "O 3.47 2.53 -0.64", "O -0.52 2.35 -1.11", "O -2.93 2.62 -0.53", "O 1.93 0.92 -1.98", "O -2.29 6.29 -0.56", "O 0.36 4.70 -1.11", "O -2.96 -1.15 -0.54", "Zr 3.98 0.48 -1.18", "O 2.78 -1.09 -0.48", "Zr 0.96 -1.03 -1.54", "O 0.47 7.24 -0.01", "O -0.83 -0.18 -2.46", "O -3.72 4.66 -1.96", "O -3.61 0.79 -2.18"]}}, "orbital_levels_from_the_vacuum_eV": {"about": "A thin slab's edges differ from a thick crystal's, and may be those of either face. An empty level within 1.2 eV of the vacuum is left out.", "r²SCAN+rVV10": {"clean_slab_over_the_whole_zone": {"highest_filled": -6.85, "lowest_empty": -2.74}, "free_adsorbate": {"highest_filled": -7.5}, "with_the_adsorbate_on_the_mesh": {"highest_filled": -6.02, "lowest_empty": -2.99, "shares_of_those_on_the_adsorbate": [0.84, 0.01]}}, "HSE06": {"clean_slab_over_the_whole_zone": {"highest_filled": -7.54, "lowest_empty": -2.34}, "free_adsorbate": {"highest_filled": -8.0}, "with_the_adsorbate_on_the_mesh": {"highest_filled": -6.43, "lowest_empty": -2.59, "shares_of_those_on_the_adsorbate": [0.86, 0.02]}}}, "runs_below": "They are those on the slab with its adsorbate, and any that ran out of memory. The references' had like inputs, and are left out with their warnings. The first steps were stopped after six on purpose, which the DFT code can call a failure.", "run_times": ["search for poses with the learned potential PET-MAD-S 1.6.0 and D3 (116 atoms): 1,095 s on 16 vCPUs (AMD EPYC).", "r²SCAN+rVV10 first steps from several poses in the DFT code, 4 runs (116 atoms): 199 to 519 s each on 8 vCPUs (AMD EPYC).", "r²SCAN+rVV10 relaxation, 4 runs (116 atoms): 104 to 357 s each on 8 vCPUs (AMD EPYC).", "relaxations with a learned potential, and not DFT (116 atoms): 38 s on one shared H100.", "r²SCAN+rVV10 single point, 3 runs (116 atoms): 209 to 335 s each on 8 vCPUs (AMD EPYC).", "rev-vdW-DF2 and RPBE single points, 2 runs (116 atoms): 58 to 74 s each on 8 vCPUs (AMD EPYC).", "HSE06 single point, 2 runs (116 atoms): 13 to 14 s each on one H200.", "ωB97M-V single point, 2 runs (116 atoms): 25 to 29 s each on one H200."]}